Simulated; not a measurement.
{"property": "XPS core-level shifts at a defect", "host": "cubic BN", "formula": "BN", "space_group": "F-43m", "defect": "Mg on a site of B next to O on a site of N", "symbol": "Mg_B–O_N(0)", "charge": 0, "series": ["Core-level shifts of Mg in cubic BN", "Core-level shifts of O in cubic BN", "Core-level shifts of the host's atoms around a guest on a site of B next to O on a site of N in cubic BN"], "method": "Every value is calculated by DFT, and not measured, in the plane-wave PAW program VASP 6.6.1. The cell has 216 sites, on a lattice from r²SCAN in our DFT code, with one mean-value k-point, a cutoff of 410 eV and the PAW files B_GW, Mg_GW, N and O. The start is the lowest state of this charge in an earlier search of many sites, shapes and spins, in r²SCAN and HSE06. Its relaxation is in the meta-GGA r²SCAN, as a closed shell. That state's bonds, charges and core levels are used to choose at most three atoms, within 5.5 Å of the defect. On that structure, r²SCAN, the screened hybrid HSE06 and the GGA PBEsol give each one's binding energy as the difference of two total energies (ΔSCF), without and with a whole core hole. Its electron leaves the cell, the valence electrons relax, and the atoms and the other core electrons are held. The hole has no spin, and there is no spin–orbit coupling. Such an energy holds a constant of the PAW file, so only its shift is given, from a reference in the same supercell. Our own code aligns each cell with the perfect one by its far atoms' core levels, and takes out the potential of a charged defect's images, as Kumagai and Oba's point charges (Phys. Rev. B 89, 195205) in the crystal's calculated static permittivity. Bader charges are from critic2, with the smooth valence density summed in the whole density's basins, so they can differ from all-electron ones. The warm-ups start from neutral atoms' density, which in a charged cell draws a harmless warning from VASP's mixer (BRMIX).", "definitions": "A positive shift is to a higher binding energy. It's that between two peaks of one sample, with one Fermi level, in the limit of few defects. A defect that moves the Fermi level also moves all the peaks together, which isn't counted. A charged defect's own potential is counted, with no screening by free carriers or by a nearby defect of the other sign. The initial-state part is from the Kohn–Sham core level in the ground state, and the screening part is the rest, which is negative where the electrons screen the hole better than at the reference. The final state is the one that an SCF with a closed shell reached, and there are no satellites, widths or intensities. Few atoms lie beside a dilute defect, so a shift doesn't show that its peak could be seen. A small v is a vacancy.", "lab_check": "This method missed its lab check, whose mark was a mean miss of 25%. On 36 shifts of a host's atom with one or two known bonds changed, r²SCAN's mean miss was 0.63 eV, or 56% of the measured shifts' mean size (59% in HSE06 and 52% in PBEsol). Of the 34 that were measured at 0.3 eV or more, it gave 33 the right sign and 1 almost no shift, but it gave the smaller shift of Si–H in silicon the wrong sign. All are lines of O, C, Si, Ge or As, so no metal's line was checked, and none was measured at a lone defect in a bulk crystal. They are of the same bond at a surface, at an interface or in a film, where its strain, screening and charge differ. Our shift was too large in 13 of the 14 where our defect was charged (mostly O–H), and too small in 15 of the 22 where it was neutral. On 6 shifts between two forms of a guest, mostly in heavily doped or implanted samples, r²SCAN's mean miss was 2.55 eV (89%), with every sign right. Most of that miss is from two shifts in SiO₂ between forms of opposite charge, which it made about 2.5 times too large.", "known_error": "In our tests in r²SCAN, a cell about twice as large moved 35 shifts at 16 charged defects by a mean 0.02 eV (1.5% of their mean size) and at most 0.08, and 12 shifts at 6 neutral ones by a mean 0.04 eV (6%) and at most 0.15, at a deep defect in silicon. A cutoff of 600 eV with harder PAW files for the light elements moved 20 shifts by a mean 0.01 eV (0.7%). Like atoms' core levels in the perfect cells differ by up to 0.04 eV, and mostly by under 0.01, so a shift of under 0.1 eV means little. Searching 61 defects again, with three times the random moves, found a lower state at 7 of their 183 stable charges (4%).", "notes": ["In our test on one pair of gas molecules, the frozen core of this PAW file for Mg made the Mg 2p shift 13% larger than all-electron ΔSCF's in PySCF."], "lines": [{"line": "Mg 2p", "atom": "Mg1", "which": "the defect's own Mg", "neighbours_in_r²SCAN": "1 O at 1.81 Å and 3 N at 1.82 Å", "Bader_charge_in_r²SCAN_e": 1.56, "against": "the line of Mg_B(-1) in the same crystal", "shift_eV": {"r²SCAN": 1.43, "HSE06": 1.45, "PBEsol": 1.4}, "agreement_between_methods": "The three methods agree on the sign. They span 0.05 eV, or 4% of their mean size.", "parts_in_r²SCAN_eV": {"initial_state": 1.33, "screening": 0.1}, "alignment_and_images_included_in_r²SCAN_eV": 0.53, "reference_sites_in_r²SCAN": [{"neighbours": "4 N at 1.82 Å", "Bader_charge_e": 1.55}]}, {"line": "O 1s", "atom": "O2", "which": "the defect's own O", "neighbours_in_r²SCAN": "3 B at 1.58 Å and 1 Mg at 1.81 Å", "Bader_charge_in_r²SCAN_e": -1.59, "against": "the line of O_N(+1) in the same crystal", "shift_eV": {"r²SCAN": -0.94, "HSE06": -0.98, "PBEsol": -1.0}, "agreement_between_methods": "The three methods agree on the sign. They span 0.06 eV, or 6% of their mean size.", "parts_in_r²SCAN_eV": {"initial_state": -1.42, "screening": 0.48}, "alignment_and_images_included_in_r²SCAN_eV": -0.48, "reference_sites_in_r²SCAN": [{"neighbours": "4 B at 1.65 Å", "Bader_charge_e": -1.56}]}, {"line": "N 1s", "atom": "N7", "which": "the N whose bonds the defect changes most, or one of several such, which is on or near a site of its own, 1.8 Å from the nearest part of the defect", "neighbours_in_r²SCAN": "3 B at 1.50 to 1.51 Å and 1 Mg at 1.82 Å", "Bader_charge_in_r²SCAN_e": -2.23, "against": "the line of N in the perfect crystal", "shift_eV": {"r²SCAN": -1.39, "HSE06": -1.45, "PBEsol": -1.39}, "agreement_between_methods": "The three methods agree on the sign. They span 0.06 eV, or 4% of their mean size.", "parts_in_r²SCAN_eV": {"initial_state": -1.64, "screening": 0.25}, "alignment_and_images_included_in_r²SCAN_eV": 0.04, "reference_sites_in_r²SCAN": [{"neighbours": "4 B at 1.56 Å", "Bader_charge_e": -2.19}]}], "structure_in_r²SCAN": {"shape": "One Mg lies on a 4-fold site of B, with 1 O at 1.81 Å and 3 N at 1.82 Å. One O lies on a 4-fold site of N, with 3 B at 1.58 Å and 1 Mg at 1.81 Å. Those two atoms are 1.81 Å apart.", "largest_force_eV_per_Å": 0.03, "triplet_above_the_closed_shell_at_this_structure_and_k_point_eV": 5.34, "nearest_and_most_shifted_atoms": {"columns": "atom, x, y and z (Å from the defect's middle), Bader charge (e), and initial-state shift (eV; B 1s, Mg 2p, N 1s and O 1s) from its own site in the perfect crystal, or for one of the defect's own atoms from its reference", "rows": ["Mg1 0.522 -0.522 0.522 +1.56 +1.33", "O2 -0.522 0.522 -0.521 -1.59 -1.42", "B3 -1.339 -0.551 -1.339 +2.23 +1.02", "B4 -1.339 1.340 0.551 +2.23 +1.02", "B5 0.552 1.340 -1.340 +2.23 +1.02", "N6 1.580 0.513 1.580 -2.23 -1.64", "N7 1.580 -1.580 -0.513 -2.23 -1.64", "N8 -0.513 -1.580 1.581 -2.23 -1.64", "N9 -2.198 0.369 -2.197 -2.20 +0.26", "N10 -2.198 2.198 -0.369 -2.20 +0.26", "N11 -0.369 2.198 -2.198 -2.20 +0.26", "N12 -0.368 -1.426 -2.167 -2.19 +0.30", "N13 -0.368 2.167 1.427 -2.19 +0.30", "N14 1.427 2.167 -0.368 -2.19 +0.30", "N15 1.426 0.368 -2.167 -2.19 +0.30", "N16 -2.167 -1.426 -0.367 -2.19 +0.30"]}, "references": {"Mg_B(-1)": "One Mg lies on a 4-fold site of B, with 4 N at 1.82 Å.", "O_N(+1)": "One O lies on a 4-fold site of N, with 4 B at 1.65 Å."}, "primitive_cell_Å": ["1.8049 -1.8049 0.0000", "-1.8049 0.0000 -1.8049", "1.8049 1.8049 0.0000"], "supercell_matrix": [[-3, 0, 3], [-3, 0, -3], [-3, -6, -3]], "nearest_image_Å": 10.8}, "run_times": ["r²SCAN relaxation in VASP, with core levels and a triplet's single point, 3 runs (216 atoms): 316 to 569 s each on 16 vCPUs (AMD EPYC).", "r²SCAN relaxation of the perfect cell in VASP, with core levels (216 atoms): 154 s on 16 vCPUs (AMD EPYC).", "r²SCAN single point in VASP, and its Bader charges in critic2, 4 runs (216 atoms): 130 to 168 s each on 16 vCPUs (AMD EPYC, Intel Xeon).", "r²SCAN single points without a core hole and with each, in VASP, from a semilocal warm-up, 4 runs (216 atoms): 410 to 1,188 s each on 16 vCPUs (AMD EPYC).", "HSE06 single point without a core hole, in VASP, from a semilocal warm-up, 4 runs (216 atoms): 468 to 606 s each on 16 vCPUs (AMD EPYC, Intel Xeon).", "HSE06 single point with a core hole, in VASP, from a semilocal warm-up, 6 runs (216 atoms): 319 to 759 s each on 16 vCPUs (AMD EPYC, Intel Xeon).", "PBEsol single points without a core hole and with each, in VASP, from a semilocal warm-up, 4 runs (216 atoms): 101 to 296 s each on 16 vCPUs (AMD EPYC, Intel Xeon).", "PBEsol single point without a core hole, in VASP, from a semilocal warm-up (216 atoms): 150 s on 16 vCPUs (AMD EPYC)."]}